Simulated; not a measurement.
{"material": "Ca(111) on HfC(001) (rock salt structure)", "family": "metal films on conducting carbides and nitrides", "design": {"metal": "Ca(111)", "substrate": "HfC(001)"}, "interface": "Ca(111) on HfC(001) (rock salt structure)", "metal_structure": "fcc", "model": "A clean film on a clean face, at 0 K. It is strained to a common cell with at least six of its atoms to a layer, and never to a smaller one or a multiple of that, even where the two lattices match, so it usually meets the face at many different sites. The work of adhesion is the work to part them, or twice the metal's surface energy if that is less. The contact angle follows from it by the Young–Dupré equation.", "method": "r²SCAN+rVV10 with PAW at 450 eV, in the DFT code. The learned potential PET-MAD searched for the face's reconstruction and the film's placing, and DFT relaxed the lowest that it found, with the ceramic's lower half held and the film's outer layers rigid. There is no dipole correction. Each material's crystal and surface energy, and an insulator's band edges, were calculated once beforehand, and aren't among this design's timed runs.", "check_against_measurements": {"summary": "The work of adhesion was compared with published wetting, mostly read at second hand (Samsonov 1980, Xiao 1996, Nicholas 1998, Frage 2002, and others). Nearly all is of liquid drops, whose works were divided by 0.78, the median ratio of the liquids' measured tensions to the calculated surface energies. Only six pairs on these crystals were scored, too few for a verdict. Changes between Ag, Cu, Co and Ni on TiN were 0.89 J/m² off, against 1.68 for predicting none. The one change of substrate was 2.7 J/m² off, against a single doubtful angle for Co on ZrN, so the least change is supported only for a change of metal. On TiN and TiC, Ag, Cu, Co and Sn came out 0.5 to 1.2 J/m² too high. Pairs that reacted in the laboratory or were disputed were left out, though some are allowed here, such as Co on TiC. The angle was not scored, and the height is unchecked. Those six are all on the rock salt structure. Two that were found later, Cu on Mo₂C and Ag on Ti₂SnC, were missed by 0.1 and 0.2 J/m². The second was calculated to wet fully, so its value is just twice silver's surface energy. The other structures are unchecked, as are films of Sb, Bi and compounds.", "properties": {"work of adhesion": {"bar": "missed, with an error in a change of 1.30 J/m² where at most 0.45 was allowed, on 4 independent changes where 8 were needed", "least_change_taken_as_resolved": "1.5 J/m²"}}}, "work_of_adhesion_J_per_m2": 1.12, "work_to_part_J_per_m2": 1.63, "work_to_part_before_sides_relax_J_per_m2": 1.79, "work_to_part_by_PET_MAD_J_per_m2": 1.51, "given_back_as_sides_relax_J_per_m2": {"film": 0.04, "ceramic": 0.12}, "contact_angle_degrees": 0, "metal_surface_energy_J_per_m2": 0.56, "ceramic_surface_energy_mean_of_both_faces_J_per_m2": 2.18, "first_layer_above_highest_ceramic_atom_angstrom": 2.46, "first_layer_to_nearest_ceramic_atom": {"Ca–C": {"least_angstrom": 2.53, "mean_angstrom": 2.64, "film_atoms": 8, "film_atoms_near_the_least": 7, "near_means_within_angstrom": 0.35}, "Ca–Hf": {"least_angstrom": 3.18, "mean_angstrom": 3.33, "film_atoms": 8, "film_atoms_near_the_least": 8, "near_means_within_angstrom": 0.35}}, "in_the_top_angstrom_of_a_cell_of_the_bare_face": "1 C and 1 Hf", "area_angstrom2": 107.2, "film_principal_strains": [0.0432, -0.0364], "angle_as_laid_between_film_shortest_in_plane_bond_and_face_shortest_repeat_degrees": 0.0, "k_mesh": [4, 2, 1], "structure_relaxed_by_PET_MAD": {"cell_angstrom": [[6.548, 0.0, 0.0], [0.0, 16.37, 0.0], [0.0, 0.0, 30.207]], "elements": ["C", "C", "C", "C", "C", "C", "C", "C", "C", "C", "Hf", "Hf", "Hf", "Hf", "Hf", "Hf", "Hf", "Hf", "Hf", "Hf", "C", "C", "C", "C", "C", "C", "C", "C", "C", "C", "Hf", "Hf", "Hf", "Hf", "Hf", "Hf", "Hf", "Hf", "Hf", "Hf", "C", "C", "C", "C", "C", "C", "C", "C", "C", "C", "Hf", "Hf", "Hf", "Hf", "Hf", "Hf", "Hf", "Hf", "Hf", "Hf", "C", "C", "C", "C", "C", "C", "C", "C", "C", "C", "Hf", "Hf", "Hf", "Hf", "Hf", "Hf", "Hf", "Hf", "Hf", "Hf", "Ca", "Ca", "Ca", "Ca", "Ca", "Ca", "Ca", "Ca", "Ca", "Ca", "Ca", "Ca", "Ca", "Ca", "Ca", "Ca", "Ca", "Ca", "Ca", "Ca", "Ca", "Ca", "Ca", "Ca", "Ca", "Ca", "Ca", "Ca", "Ca", "Ca", "Ca", "Ca"], "positions_angstrom": [[1.637, 1.636, 5.5], [1.637, 4.911, 5.5], [1.637, 8.185, 5.5], [1.637, 11.459, 5.5], [1.637, 14.733, 5.5], [4.911, 1.636, 5.5], [4.911, 4.911, 5.5], [4.911, 8.185, 5.5], [4.911, 11.459, 5.5], [4.911, 14.733, 5.5], [0.0, 0.0, 5.581], [0.0, 3.274, 5.581], [0.0, 6.548, 5.581], [0.0, 9.822, 5.581], [0.0, 13.096, 5.581], [3.274, 0.0, 5.581], [3.274, 3.274, 5.581], [3.274, 6.548, 5.581], [3.274, 9.822, 5.581], [3.274, 13.096, 5.581], [0.0, 0.0, 7.819], [0.0, 3.274, 7.819], [0.0, 6.548, 7.819], [0.0, 9.822, 7.819], [0.0, 13.096, 7.819], [3.274, 0.0, 7.819], [3.274, 3.274, 7.819], [3.274, 6.548, 7.819], [3.274, 9.822, 7.819], [3.274, 13.096, 7.819], [1.637, 1.637, 7.819], [1.637, 4.911, 7.819], [1.637, 8.185, 7.819], [1.637, 11.459, 7.819], [1.637, 14.733, 7.819], [4.911, 1.637, 7.819], [4.911, 4.911, 7.819], [4.911, 8.185, 7.819], [4.911, 11.459, 7.819], [4.911, 14.733, 7.819], [1.638, 1.636, 10.157], [1.639, 4.909, 10.154], [1.638, 8.182, 10.156], [1.636, 11.457, 10.155], [1.636, 14.731, 10.155], [4.911, 1.636, 10.156], [4.91, 4.909, 10.154], [4.911, 8.183, 10.156], [4.913, 11.458, 10.156], [4.913, 14.731, 10.155], [0.001, -0.001, 10.095], [0.001, 3.272, 10.09], [0.001, 6.552, 10.091], [0.002, 9.825, 10.094], [0.002, 13.097, 10.09], [3.276, 0.004, 10.095], [3.276, 3.277, 10.09], [3.276, 6.547, 10.09], [3.275, 9.82, 10.095], [3.276, 13.097, 10.089], [6.548, -0.012, 12.566], [6.547, 3.269, 12.512], [6.547, 6.555, 12.513], [6.548, 9.836, 12.566], [6.548, 13.097, 12.568], [3.273, 0.013, 12.532], [3.274, 3.288, 12.582], [3.274, 6.535, 12.584], [3.272, 9.811, 12.53], [3.274, 13.097, 12.509], [1.637, 1.639, 12.323], [1.624, 4.911, 12.318], [1.637, 8.182, 12.322], [1.651, 11.46, 12.321], [1.65, 14.732, 12.321], [4.917, 1.637, 12.323], [4.93, 4.911, 12.318], [4.917, 8.184, 12.322], [4.904, 11.46, 12.321], [4.904, 14.732, 12.32], [9.826, 4.922, 15.081], [6.539, 2.961, 15.059], [9.818, 9.155, 15.069], [6.539, 6.874, 15.06], [9.809, 13.105, 15.059], [6.549, 10.927, 15.096], [9.817, 17.052, 15.075], [6.548, 15.294, 15.091], [5.768, 4.929, 18.32], [9.048, 2.876, 18.299], [5.772, 9.011, 18.319], [9.048, 6.977, 18.298], [5.78, 13.113, 18.287], [9.047, 11.066, 18.321], [5.772, 17.213, 18.319], [9.047, 15.159, 18.322], [8.244, 4.926, 21.503], [4.97, 2.88, 21.503], [8.244, 9.019, 21.503], [4.97, 6.972, 21.503], [8.244, 13.111, 21.503], [4.97, 11.065, 21.503], [8.244, 17.204, 21.503], [4.97, 15.158, 21.503], [10.426, 4.926, 24.707], [7.152, 2.88, 24.707], [10.426, 9.019, 24.707], [7.152, 6.972, 24.707], [10.426, 13.111, 24.707], [7.152, 11.065, 24.707], [10.426, 17.204, 24.707], [7.152, 15.158, 24.707]]}, "structure_relaxed_by_DFT": {"cell_angstrom": [[6.548, 0.0, 0.0], [0.0, 16.37, 0.0], [0.0, 0.0, 30.207]], "elements": ["C", "C", "C", "C", "C", "C", "C", "C", "C", "C", "Hf", "Hf", "Hf", "Hf", "Hf", "Hf", "Hf", "Hf", "Hf", "Hf", "C", "C", "C", "C", "C", "C", "C", "C", "C", "C", "Hf", "Hf", "Hf", "Hf", "Hf", "Hf", "Hf", "Hf", "Hf", "Hf", "C", "C", "C", "C", "C", "C", "C", "C", "C", "C", "Hf", "Hf", "Hf", "Hf", "Hf", "Hf", "Hf", "Hf", "Hf", "Hf", "C", "C", "C", "C", "C", "C", "C", "C", "C", "C", "Hf", "Hf", "Hf", "Hf", "Hf", "Hf", "Hf", "Hf", "Hf", "Hf", "Ca", "Ca", "Ca", "Ca", "Ca", "Ca", "Ca", "Ca", "Ca", "Ca", "Ca", "Ca", "Ca", "Ca", "Ca", "Ca", "Ca", "Ca", "Ca", "Ca", "Ca", "Ca", "Ca", "Ca", "Ca", "Ca", "Ca", "Ca", "Ca", "Ca", "Ca", "Ca"], "positions_angstrom": [[1.637, 1.636, 5.5], [1.637, 4.911, 5.5], [1.637, 8.185, 5.5], [1.637, 11.459, 5.5], [1.637, 14.733, 5.5], [4.911, 1.636, 5.5], [4.911, 4.911, 5.5], [4.911, 8.185, 5.5], [4.911, 11.459, 5.5], [4.911, 14.733, 5.5], [0.0, 0.0, 5.581], [0.0, 3.274, 5.581], [0.0, 6.548, 5.581], [0.0, 9.822, 5.581], [0.0, 13.096, 5.581], [3.274, 0.0, 5.581], [3.274, 3.274, 5.581], [3.274, 6.548, 5.581], [3.274, 9.822, 5.581], [3.274, 13.096, 5.581], [0.0, 0.0, 7.819], [0.0, 3.274, 7.819], [0.0, 6.548, 7.819], [0.0, 9.822, 7.819], [0.0, 13.096, 7.819], [3.274, 0.0, 7.819], [3.274, 3.274, 7.819], [3.274, 6.548, 7.819], [3.274, 9.822, 7.819], [3.274, 13.096, 7.819], [1.637, 1.637, 7.819], [1.637, 4.911, 7.819], [1.637, 8.185, 7.819], [1.637, 11.459, 7.819], [1.637, 14.733, 7.819], [4.911, 1.637, 7.819], [4.911, 4.911, 7.819], [4.911, 8.185, 7.819], [4.911, 11.459, 7.819], [4.911, 14.733, 7.819], [1.638, 1.637, 10.152], [1.641, 4.911, 10.146], [1.638, 8.185, 10.152], [1.635, 11.458, 10.148], [1.635, 14.735, 10.148], [4.91, 1.637, 10.152], [4.908, 4.911, 10.147], [4.91, 8.185, 10.152], [4.913, 11.458, 10.147], [4.913, 14.734, 10.147], [-0.0, -0.003, 10.095], [0.0, 3.27, 10.098], [0.0, 6.554, 10.098], [-0.0, 9.826, 10.095], [-0.0, 13.097, 10.087], [3.274, 0.007, 10.098], [3.274, 3.276, 10.091], [3.274, 6.547, 10.091], [3.274, 9.816, 10.098], [3.274, 13.097, 10.094], [6.547, -0.01, 12.559], [6.548, 3.27, 12.491], [6.548, 6.554, 12.492], [6.547, 9.834, 12.562], [6.548, 13.096, 12.544], [3.274, 0.009, 12.527], [3.273, 3.285, 12.577], [3.273, 6.538, 12.577], [3.274, 9.814, 12.523], [3.274, 13.097, 12.484], [1.631, 1.639, 12.344], [1.62, 4.911, 12.329], [1.632, 8.184, 12.343], [1.65, 11.464, 12.333], [1.649, 14.729, 12.333], [4.916, 1.638, 12.344], [4.929, 4.911, 12.331], [4.916, 8.185, 12.343], [4.898, 11.465, 12.332], [4.898, 14.727, 12.332], [9.832, 4.93, 15.057], [6.54, 3.011, 15.024], [9.826, 9.184, 15.042], [6.541, 6.836, 15.024], [9.806, 13.108, 15.011], [6.557, 10.804, 15.04], [9.827, 17.037, 15.045], [6.557, 15.433, 15.035], [5.791, 4.927, 18.263], [9.072, 2.876, 18.238], [5.799, 9.0, 18.26], [9.072, 6.976, 18.239], [5.814, 13.113, 18.196], [9.077, 11.064, 18.253], [5.798, 17.224, 18.261], [9.076, 15.158, 18.254], [8.239, 4.925, 21.422], [4.965, 2.879, 21.422], [8.239, 9.018, 21.422], [4.965, 6.971, 21.422], [8.239, 13.11, 21.422], [4.965, 11.064, 21.422], [8.239, 17.203, 21.422], [4.965, 15.156, 21.422], [10.421, 4.925, 24.625], [7.147, 2.878, 24.625], [10.421, 9.017, 24.625], [7.147, 6.971, 24.625], [10.421, 13.11, 24.625], [7.147, 11.064, 24.625], [10.421, 17.203, 24.625], [7.147, 15.156, 24.625]]}, "work_of_adhesion_is_capped": "The calculated work to part is larger than the metal's own work of cohesion, so the work of adhesion is the latter. The work to part is the interface's, and a margin of under about 0.1 J/m² doesn't settle which would break first.", "run_times": ["search of a film's placings with PET-MAD (112 atoms): 49 s on 16 vCPUs (AMD EPYC).", "r²SCAN+rVV10 relaxation of a slab, 5 runs (32 to 112 atoms): 41 to 317 s each on 16 vCPUs (AMD EPYC)."]}